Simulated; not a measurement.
{"material": "amorphous Ta₅₆Sc₄₄ oxide", "nominal_atomic_percent": {"O": 67.32, "Sc": 14.38, "Ta": 18.3}, "how_its_cells_were_made": "The learned potential PET-MAD-S 1.6 cooled 6 melts of about 98 atoms (starting temperature 4100 to 4400 K) at 90 to 96 K/ps, with its pressure corrected to DFT's, to 45% of their starting temperature, and then to 300 K in a few ps. VASP, in r²SCAN+rVV10 without spin, then relaxed each glass's atoms and volume at 0 K. Springs kept the hot anions from pairing. So fast a quench leaves more disorder than a real glass has, and the composition may really crystallise or unmix.", "cells": 6, "density": {"method": "The volume that VASP's r²SCAN+rVV10 gave after the learned potential's quench.", "known_error": "It was 4% from the measured density (root mean square) in 45 oxide glasses and dense films.", "g_per_cm3": 6.56}, "thermal_conductivity": {"method": "Calculated by the harmonic theory of Allen and Feldman, in r²SCAN+rVV10 without spin, by our plane-wave PAW DFT code. That relaxed each cell's atoms again at its volume, to 0.003 eV/Å, and found its force constants by perturbation theory, at 500 eV and Γ. They were interpolated to 4×4×4 wavevectors, with the long-ranged forces of the Born charges. A mode's diffusivity sums its couplings to the others by the heat flux, and we gave that sum's delta function a Gaussian's standard deviation of 1.1 to 1.2 meV, which is four spacings of the lower half of the modes. The modes have Bose–Einstein statistics, and the structure is frozen at every temperature. Anharmonicity, the long free paths of sound waves, any electrons' heat and a film's interfaces are left out.", "known_error": "It usually reads low, and it failed its check on films. For about 55 bulk oxide glasses at room temperature, it gave a median 0.8 of the measured value, and 0.65 to 1.1 for eight in ten. About a quarter of those were measured as diffusivities, which we multiplied by our own heat capacities. For 19 oxide and nitride films the median was 0.8 too, but that range was 0.5 to 1.6, and it predicted the changes between one laboratory's films no better than assuming none. In–Zn and In–Ga–Zn oxides read 0.45 to 0.75, and no oxide of Hf or Zr could be checked. Other temperatures are nearly unchecked, and the cold values can be much lower still, as Si₃N₄'s was at 100 K.", "numerical_tests": "In tests on three to fourteen oxide cells each, other k-points, a higher cutoff or HSE06 moved the value at 300 K by under 2%. Twice the atoms moved Al₂O₃'s by 2%, and SiO₂'s by −1 ± 8%. VASP's force constants, with our own sum, agreed within 3% in two cells.", "at_300_k_w_per_m_k": 0.839, "its_standard_error_over_the_cells": 0.009, "by_cell_at_300_k_w_per_m_k": {"1": 0.85, "2": 0.875, "3": 0.835, "4": 0.814, "5": 0.841, "6": 0.817}, "thermal_diffusivity_at_300_k_mm2_per_s": 0.348, "by_temperature_w_per_m_k": {"100 K": 0.396, "150 K": 0.563, "200 K": 0.686, "250 K": 0.775, "300 K": 0.839, "400 K": 0.92, "500 K": 0.966, "600 K": 0.994}}, "minimum_thermal_conductivity": {"method": "Cahill and Pohl's formula, for comparison, with the speeds of sound from Voigt's averages of VASP's r²SCAN+rVV10 elastic constants. For those a learned potential proposed how the ions follow a strain.", "known_error": "For about 75 oxides and nitrides, the value at 300 K was a median 1.0 times the measured one, and 0.7 to 1.6 for eight in ten. Such cells' Young's moduli average about a fifth under the measured ones, so the speeds are probably a tenth low.", "longitudinal_and_transverse_speeds_km_per_s": [4.94, 2.59], "at_300_k_w_per_m_k": 0.93, "at_high_temperature_w_per_m_k": 1.0}, "thermodynamics": {"method": "Our harmonic sums over the same r²SCAN+rVV10 modes of our DFT code, at constant volume.", "known_error": "They weren't checked against measurements. They leave out anharmonicity, expansion, the glass transition and the configurational entropy.", "heat_capacity_j_per_g_k": {"100 K": 0.148, "150 K": 0.226, "200 K": 0.287, "250 K": 0.333, "300 K": 0.367, "400 K": 0.411, "500 K": 0.437, "600 K": 0.453}, "vibrational_entropy_at_300_k_j_per_k_and_mole_of_atoms": 19.2, "zero_point_energy_mev_per_atom": 71.1}, "vibrations": {"method": "Our sums over the same harmonic r²SCAN+rVV10 modes and Allen–Feldman diffusivities of our DFT code, with the cells pooled. A participation ratio is 1 where all atoms share a mode's energy equally.", "known_error": "They weren't checked against measurements. In four cells of various glasses, VASP's wavenumbers agreed within about 5 cm⁻¹ (root mean square). So small a cell describes the lowest band poorly, and overstates a localised mode's participation ratio.", "columns": ["per cent of the modes", "their mean diffusivity in mm²/s", "per cent of the conductivity at 300 K", "their mean participation ratio at Γ", "per cent of the infrared intensity at Γ, by the Born charges of every cell"], "by_wavenumber_per_cm": {"0 to 50": [1.8, 0.813, 5.6, 0.17, 0.1], "50 to 100": [7.0, 0.485, 13.0, 0.22, 0.5], "100 to 150": [8.1, 0.378, 11.5, 0.29, 1.1], "150 to 200": [8.4, 0.357, 11.0, 0.39, 2.9], "200 to 250": [8.8, 0.353, 11.0, 0.41, 5.4], "250 to 300": [8.6, 0.35, 10.0, 0.41, 9.4], "300 to 350": [8.0, 0.334, 8.4, 0.41, 10.9], "350 to 400": [7.5, 0.306, 6.9, 0.4, 10.2], "400 to 450": [7.1, 0.273, 5.4, 0.36, 9.7], "450 to 500": [6.2, 0.254, 4.0, 0.32, 10.5], "500 to 550": [4.9, 0.254, 2.9, 0.26, 7.1], "550 to 600": [4.6, 0.282, 2.8, 0.24, 8.6], "600 to 650": [4.2, 0.301, 2.5, 0.25, 6.9], "650 to 700": [3.5, 0.299, 1.8, 0.24, 5.9], "700 to 750": [3.0, 0.276, 1.3, 0.24, 3.5], "750 to 800": [2.1, 0.322, 0.9, 0.22, 2.4], "800 to 850": [2.4, 0.208, 0.6, 0.18, 1.6], "850 to 900": [1.8, 0.157, 0.3, 0.12, 1.6], "900 to 950": [1.4, 0.117, 0.2, 0.09, 1.0], "950 to 1000": [0.6, 0.047, 0.0, 0.04, 0.6]}}, "dielectric_response": {"method": "Perturbation theory in r²SCAN+rVV10 by our DFT code, on a shifted 2×2×2 mesh, with the ions' part from the harmonic modes at Γ. One soft mode can dominate that part in a cell, so these are medians over every cell.", "known_error": "These weren't themselves checked against measurements. In 356 oxide cells both constants were a median 2% above those of a method in VASP, whose static constant erred by about 25% against measured oxides. That one was 1.6 to 1.8 times too high for five of nine films with much La or Zr, and only 0.4 to 0.6 of the four highest measured constants, those of Nb₂O₅, SrTa₂O₆, LaLuO₃ and a bismuth borate.", "electronic_dielectric_constant": 4.34, "static_dielectric_constant": 19.2, "mean_born_charges_e": {"O": -2.46, "Sc": 4.0, "Ta": 5.91}}, "run_times": ["r²SCAN+rVV10 relaxation, perturbation theory with a field and Allen–Feldman sums in our DFT code, 6 runs (98 atoms): 478 to 782 s each on 16 vCPUs (AMD EPYC)."]}